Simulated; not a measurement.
{"material": "Hf0.5Zr0.5O2 with Al on 6.25% of the cation sites and Ta on 6.25% of the cation sites, as a (001) film at 0% biaxial strain", "series": ["Hf0.5Zr0.5O2 with 2 X on cation sites and 2 Ta on cation sites, in a cell of 32 formula units, as a (001) film at 0% strain: the element X changes", "Fluorite oxides with 2 Al on cation sites and 2 Ta on cation sites, in a cell of 32 formula units, as a (001) film at 0% strain: the host changes", "Hf0.5Zr0.5O2 with 2 Al on cation sites and 2 Ta on cation sites, in a cell of 32 formula units, as a (001) film: the strain changes"], "method": "Plane-wave PAW DFT in our DFT code, with static nuclei, in a neutral periodic cell of 32 formula units, Hf14Zr14Al2Ta2O64. Structures were searched with the learned potential PET-MAD, which also proposed the steps, and relaxed on r²SCAN+rVV10's forces at the k-point (¼, ¼, ¼). Values in r²SCAN, PBEsol and LDA are each relaxed again in that functional, on its own lattice, and HSE06's are single points on the r²SCAN+rVV10 structures. Energies, gaps and charges are taken on four k-points that include Γ, after a search for lower electronic states, which also tries spin in the main method, and in the others if the gap is narrow. A gap is between the last filled and the first empty level there, a defect's included. The smooth cutoff is centred at 570 eV, or 510 eV in HSE06. The film is a bulk cell with no surfaces, whose plane is held at this strain from the same composition's stress-free polar phase (positive is tensile). It can stretch and shear out of that plane. The polar phase's long axis is a, its polar and spacer layers alternate along b, and its polar axis is c. Space groups are those of the pure oxides. Each phase was tested for a plateau by relaxing its atoms further, towards 0.001 eV/Å, and then its cell if they moved, and any fall of over 0.5 meV per formula unit was kept. The cations are in one fixed quasi-random arrangement. Coordinations are Hoppe's effective ones, with their weighted bond lengths. The search for the tetragonal phase leans against forms in which Hf and Zr lose their eighth bond, and of two searches for a sevenfold phase, one that keeps it whole is preferred to one that half collapses. Each rival phase is clamped to the same plane, in the lowest of the orientations that fit it best. The polar phase has the film's named orientation, and is listed again in its own lowest one, which is the fair match for its rivals. Lattices are in the first one's axes. The orientations that are tried follow the pure phase's shape and symmetry, so with dopants or vacancies an untried one can lie lower. The other methods keep the main one's orientations, which needn't be their lowest, as the functionals differ in how far they favour a denser one. A phase that wasn't found may last in an orientation that fits less well. Two cells' levels are lined up by the mean electrostatic potential at their O atoms. There is no vibrational, surface or interface energy.", "known_errors": ["The checks against measurements give mean differences, for r²SCAN+rVV10 unless another method is named. Our marks were set beforehand. A value's is in brackets, and changes between compositions or stresses have to be within 50% of their size, with 80% going the right way.", "The polar phase's lattice constants, against measured ones of HfO2 with Ce, Y or Zr and of ZrO2: 0.6% off on 16 values (mark 1%). This met our marks.", "The HSE06 gap, against a film of Hf0.5Zr0.5O2: 6% too high on 1 value (mark 10%). This met our marks.", "The tetragonal phase's energy over the monoclinic's at 0 K, against the heats of that change in hot HfO2 and ZrO2: 28% too high on 2 values (mark 30%); the change is 98% off. This missed our marks.", "Whether the dopants with which one lab found a high remanent polarisation (Y, La, Sr, Ba, Nd, Sm and Er) favour polar over monoclinic HfO2, at 6.25%, more than those with a low one (Al, Ga, In, Mg, Co and Ni): 42 of 42 pairs go the right way. This met our marks. The order within either group wasn't tested.", "Which way HfO2's phases move with more Y, Sr, Ba, Mg or Ce, against experiment: 5 of 6 go the right way. This met our marks. The wrong one is Mg's.", "Other dopants weren't checked, nor the effects of vacancies or strain.", "VASP's r²SCAN+rVV10 differs by 6% on 23 energies (of 36 meV per formula unit on average).", "In undoped crystals, on 33 energies (of 47 meV per formula unit on average), the differences from the RPA are 6% for r²SCAN+rVV10, 33% for r²SCAN, 13% for PBEsol, 35% for LDA and 50% for HSE06.", "A doped cell's stress-free phases are searched twice, the second time harder. So a lower form may remain.", "Another quasi-random arrangement of the dopants changed 84 energies between phases by 24% on average, and 28 meV per formula unit at most."], "doubts": ["Some of these results are doubtful; see the notes after them."], "energy_over_the_polar_phase_meV_per_formula_unit": {"monoclinic (P2₁/c)": {"r²SCAN+rVV10": -23.2, "r²SCAN": -33.2, "PBEsol": -40.7, "LDA": -32.7, "HSE06": -43.4, "methods_agree_on_the_sign": "yes"}, "antipolar orthorhombic (Pbca)": {"r²SCAN+rVV10": 10.8, "r²SCAN": 19.2, "PBEsol": 9.9, "LDA": 4.9, "HSE06": 21.5, "methods_agree_on_the_sign": "yes"}, "tetragonal (P4₂/nmc)": {"r²SCAN+rVV10": 20.1, "r²SCAN": 17.3, "PBEsol": 21.4, "LDA": 20.0, "HSE06": 15.8, "methods_agree_on_the_sign": "yes"}, "non-polar orthorhombic (Pbcn)": {"r²SCAN+rVV10": 72.5, "r²SCAN": 40.6, "PBEsol": 71.5, "HSE06": 12.5, "methods_agree_on_the_sign": "yes among these, but there is no value in LDA"}, "best-oriented polar": {"r²SCAN+rVV10": 0.0, "r²SCAN": 0.0, "PBEsol": 0.0, "LDA": 0.0, "HSE06": 0.0, "methods_agree_on_the_sign": "too close to tell"}}, "lowest_of_these": {"r²SCAN+rVV10": "monoclinic", "r²SCAN": "monoclinic", "PBEsol": "monoclinic", "LDA": "monoclinic", "HSE06": "monoclinic"}, "changes": {"from": "Hf0.5Zr0.5O2 with Al on 6.25% of the cation sites and Ta on 6.25% of the cation sites, stress-free", "the monoclinic (P2₁/c) phase's energy over that of the polar phase in the film's named orientation, in meV per formula unit": {"r²SCAN+rVV10": 15.5, "r²SCAN": 21.1, "PBEsol": 14.7, "LDA": 11.6, "HSE06": 22.9, "methods_agree_on_the_sign": "yes"}, "the antipolar orthorhombic (Pbca) phase's energy over that of the polar phase in the film's named orientation, in meV per formula unit": {"r²SCAN+rVV10": 6.8, "r²SCAN": 8.5, "PBEsol": 5.7, "LDA": 4.5, "HSE06": 8.1, "methods_agree_on_the_sign": "yes"}, "the tetragonal (P4₂/nmc) phase's energy over that of the polar phase in the film's named orientation, in meV per formula unit": {"r²SCAN+rVV10": 2.3, "r²SCAN": 5.3, "PBEsol": 3.7, "LDA": 2.8, "HSE06": 5.7, "methods_agree_on_the_sign": "yes", "note": "In the other case the tetragonal cell has lost many of its eighth bonds."}, "the non-polar orthorhombic (Pbcn) phase's energy over that of the polar phase in the film's named orientation, in meV per formula unit": {"r²SCAN+rVV10": 29.1, "r²SCAN": 32.2, "PBEsol": 25.9, "HSE06": 23.9, "methods_agree_on_the_sign": "yes among these, but there is no value in LDA", "note": "The other case's record lists a doubt on this."}, "the polar phase's gap, in eV": {"r²SCAN+rVV10": 0.0, "r²SCAN": -0.01, "PBEsol": 0.0, "LDA": 0.0, "HSE06": 0.0, "methods_agree_on_the_sign": "too close to tell"}, "the polar phase's last filled and first empty levels, in eV": {"HSE06": [-0.01, -0.01]}}, "phases": {"polar orthorhombic (Pca2₁)": {"search": "PET-MAD relaxed 17 starts, of which 17 kept this phase, and r²SCAN+rVV10 refined 2.", "r²SCAN+rVV10": {"a_b_c_A": [5.252, 4.998, 5.039], "angles_deg": [90.6, 89.1, 90.0], "volume_per_cation_site_A3": 33.06, "by_element": {"Al": {"coordination": 5.7, "bond_A": 1.96, "bader_charge_e": 2.6}, "Hf": {"coordination": 6.6, "bond_A": 2.122, "bader_charge_e": 2.73}, "Zr": {"coordination": 6.6, "bond_A": 2.139, "bader_charge_e": 2.69}, "Ta": {"coordination": 6.5, "bond_A": 2.037, "bader_charge_e": 3.04}, "O": {"coordination": 3.3, "bond_A": 2.111, "bader_charge_e": -1.36}}, "mean_anion_shifts_from_fluorite_A": {"tetragonal_along_a": 0.375, "polar_along_c": 0.256, "antipolar_along_c": 0.282}, "mean_stress_in_the_plane_GPa": 0.0, "rms_shift_from_the_pure_phase_A": 0.11}, "r²SCAN": {"a_b_c_A": [5.274, 5.01, 5.053], "angles_deg": [90.5, 89.1, 90.0]}, "PBEsol": {"a_b_c_A": [5.243, 4.996, 5.032], "angles_deg": [90.6, 89.1, 90.0]}, "LDA": {"a_b_c_A": [5.193, 4.958, 4.99], "angles_deg": [90.6, 89.2, 90.0]}, "gap_eV": {"r²SCAN+rVV10": 4.21, "r²SCAN": 4.22, "PBEsol": 3.72, "LDA": 3.71, "HSE06": 5.36}}, "monoclinic (P2₁/c)": {"search": "PET-MAD relaxed 22 starts, of which 22 kept this phase, and r²SCAN+rVV10 refined 3.", "r²SCAN+rVV10": {"a_b_c_A": [5.252, 4.998, 5.234], "angles_deg": [98.3, 89.7, 90.0], "volume_per_cation_site_A3": 33.99, "by_element": {"Al": {"coordination": 5.2, "bond_A": 1.947, "bader_charge_e": 2.6}, "Hf": {"coordination": 6.7, "bond_A": 2.127, "bader_charge_e": 2.72}, "Zr": {"coordination": 6.6, "bond_A": 2.134, "bader_charge_e": 2.68}, "Ta": {"coordination": 6.7, "bond_A": 2.041, "bader_charge_e": 3.04}, "O": {"coordination": 3.3, "bond_A": 2.113, "bader_charge_e": -1.36}}, "mean_stress_in_the_plane_GPa": 1.1}, "r²SCAN": {"a_b_c_A": [5.274, 5.01, 5.264], "angles_deg": [98.5, 89.6, 90.0]}, "PBEsol": {"a_b_c_A": [5.243, 4.996, 5.245], "angles_deg": [98.6, 89.7, 90.0]}, "LDA": {"a_b_c_A": [5.193, 4.958, 5.196], "angles_deg": [98.6, 89.7, 90.0]}, "gap_eV": {"r²SCAN+rVV10": 4.08, "r²SCAN": 4.08, "PBEsol": 3.54, "LDA": 3.53, "HSE06": 5.19}, "last_filled_and_first_empty_levels'_shifts_from_the_polar_phase_eV": {"HSE06": [-0.04, -0.22]}}, "antipolar orthorhombic (Pbca)": {"search": "PET-MAD relaxed 18 starts, of which 18 kept this phase, and r²SCAN+rVV10 refined 3.", "r²SCAN+rVV10": {"a_b_c_A": [5.252, 4.998, 4.973], "volume_per_cation_site_A3": 32.64, "by_element": {"Al": {"coordination": 5.5, "bond_A": 1.981, "bader_charge_e": 2.6}, "Hf": {"coordination": 6.8, "bond_A": 2.132, "bader_charge_e": 2.73}, "Zr": {"coordination": 6.8, "bond_A": 2.144, "bader_charge_e": 2.69}, "Ta": {"coordination": 6.7, "bond_A": 2.046, "bader_charge_e": 3.04}, "O": {"coordination": 3.4, "bond_A": 2.119, "bader_charge_e": -1.36}}, "mean_stress_in_the_plane_GPa": 0.2}, "r²SCAN": {"a_b_c_A": [5.274, 5.01, 4.983]}, "PBEsol": {"a_b_c_A": [5.243, 4.996, 4.969]}, "LDA": {"a_b_c_A": [5.193, 4.958, 4.932]}, "gap_eV": {"r²SCAN+rVV10": 4.13, "r²SCAN": 4.12, "PBEsol": 3.64, "LDA": 3.64, "HSE06": 5.27}, "last_filled_and_first_empty_levels'_shifts_from_the_polar_phase_eV": {"HSE06": [-0.05, -0.14]}}, "tetragonal (P4₂/nmc)": {"search": "PET-MAD relaxed 26 starts, of which 26 kept this phase, and r²SCAN+rVV10 refined 4.", "r²SCAN+rVV10": {"a_b_c_A": [5.252, 4.998, 5.054], "angles_deg": [90.4, 86.7, 90.0], "volume_per_cation_site_A3": 33.12, "by_element": {"Al": {"coordination": 4.0, "bond_A": 1.802, "bader_charge_e": 2.59}, "Hf": {"coordination": 6.3, "bond_A": 2.118, "bader_charge_e": 2.73}, "Zr": {"coordination": 6.3, "bond_A": 2.13, "bader_charge_e": 2.69}, "Ta": {"coordination": 5.9, "bond_A": 2.002, "bader_charge_e": 3.04}, "O": {"coordination": 3.0, "bond_A": 2.09, "bader_charge_e": -1.36}}, "mean_stress_in_the_plane_GPa": -1.6, "rms_shift_from_the_pure_phase_A": 0.24, "share_of_Hf_and_Zr_with_eight_bonds_of_those_that_vacancies_allow": 0.61}, "r²SCAN": {"a_b_c_A": [5.274, 5.01, 5.068], "angles_deg": [90.6, 86.6, 90.0]}, "PBEsol": {"a_b_c_A": [5.243, 4.996, 5.051], "angles_deg": [90.3, 86.2, 90.0]}, "LDA": {"a_b_c_A": [5.193, 4.958, 5.006], "angles_deg": [90.4, 86.6, 90.0]}, "gap_eV": {"r²SCAN+rVV10": 4.3, "r²SCAN": 4.36, "PBEsol": 3.81, "LDA": 3.74, "HSE06": 5.45}, "last_filled_and_first_empty_levels'_shifts_from_the_polar_phase_eV": {"HSE06": [-0.15, -0.07]}}, "non-polar orthorhombic (Pbcn)": {"search": "PET-MAD relaxed 19 starts, of which 17 kept this phase, and r²SCAN+rVV10 refined 1.", "r²SCAN+rVV10": {"a_b_c_A": [5.252, 4.998, 5.549], "angles_deg": [90.2, 90.1, 90.0], "volume_per_cation_site_A3": 36.42, "by_element": {"Al": {"coordination": 5.9, "bond_A": 1.97, "bader_charge_e": 2.6}, "Hf": {"coordination": 5.8, "bond_A": 2.091, "bader_charge_e": 2.74}, "Zr": {"coordination": 5.8, "bond_A": 2.109, "bader_charge_e": 2.71}, "Ta": {"coordination": 5.8, "bond_A": 1.992, "bader_charge_e": 3.05}, "O": {"coordination": 2.9, "bond_A": 2.081, "bader_charge_e": -1.37}}, "mean_stress_in_the_plane_GPa": 6.5}, "r²SCAN": {"a_b_c_A": [5.274, 5.01, 5.585], "angles_deg": [90.2, 90.1, 90.0]}, "PBEsol": {"a_b_c_A": [5.243, 4.996, 5.559], "angles_deg": [90.1, 90.1, 90.0]}, "gap_eV": {"r²SCAN+rVV10": 4.45, "r²SCAN": 4.43, "PBEsol": 3.95, "HSE06": 5.58}, "last_filled_and_first_empty_levels'_shifts_from_the_polar_phase_eV": {"HSE06": [-0.24, -0.02]}}, "best-oriented polar": {"search": "PET-MAD relaxed 18 starts, of which 18 kept this phase, and r²SCAN+rVV10 refined 2.", "r²SCAN+rVV10": {"a_b_c_A": [5.252, 4.998, 5.039], "angles_deg": [90.6, 89.1, 90.0], "volume_per_cation_site_A3": 33.07, "by_element": {"Al": {"coordination": 5.7, "bond_A": 1.96, "bader_charge_e": 2.6}, "Hf": {"coordination": 6.6, "bond_A": 2.122, "bader_charge_e": 2.73}, "Zr": {"coordination": 6.6, "bond_A": 2.139, "bader_charge_e": 2.69}, "Ta": {"coordination": 6.5, "bond_A": 2.037, "bader_charge_e": 3.04}, "O": {"coordination": 3.3, "bond_A": 2.111, "bader_charge_e": -1.36}}, "mean_stress_in_the_plane_GPa": 0.0}, "r²SCAN": {"a_b_c_A": [5.274, 5.01, 5.053], "angles_deg": [90.5, 89.1, 90.0]}, "PBEsol": {"a_b_c_A": [5.243, 4.996, 5.032], "angles_deg": [90.6, 89.1, 90.0]}, "LDA": {"a_b_c_A": [5.193, 4.958, 4.99], "angles_deg": [90.6, 89.2, 90.0]}, "gap_eV": {"r²SCAN+rVV10": 4.21, "r²SCAN": 4.22, "PBEsol": 3.72, "LDA": 3.71, "HSE06": 5.36}, "last_filled_and_first_empty_levels'_shifts_from_the_polar_phase_eV": {"HSE06": [0.0, 0.0]}}}, "r²SCAN+rVV10_structure_of_the_polar_phase": {"cell_A": [[10.504, 0.0, 0.0], [0.0, 9.997, 0.0], [0.152, -0.102, 10.076]], "fractional_positions": {"Al": "0.0313 0.9968 0.0161; 0.5345 0.4938 0.5144", "Hf": "0.0183 0.0118 0.4951; 0.9829 0.2350 0.7511; 0.0101 0.5066 0.5016; 0.9825 0.7444 0.2525; 0.2688 0.2494 0.4998; 0.2629 0.7416 0.4994; 0.4865 0.2510 0.2571; 0.4831 0.2416 0.7501; 0.5171 0.5097 0.9950; 0.4833 0.7354 0.2509; 0.7309 0.0108 0.7518; 0.7636 0.2412 0.9990; 0.7673 0.2413 0.4984; 0.7697 0.7515 0.0028", "Zr": "0.9842 0.2356 0.2413; 0.0127 0.5102 0.9988; 0.9836 0.7503 0.7553; 0.2375 0.0096 0.2474; 0.2292 0.0087 0.7523; 0.2606 0.2423 0.9991; 0.2322 0.5069 0.7445; 0.2672 0.7436 0.9933; 0.5097 0.0056 0.0040; 0.5140 0.0098 0.4954; 0.7353 0.0111 0.2432; 0.7290 0.5089 0.2533; 0.7366 0.5076 0.7483; 0.7616 0.7442 0.5023", "Ta": "0.2293 0.5116 0.2479; 0.4845 0.7322 0.7381", "O": "0.1354 0.1382 0.1227; 0.1182 0.1481 0.3737; 0.1350 0.1461 0.6246; 0.1017 0.1327 0.8794; 0.0698 0.4116 0.1802; 0.1848 0.4149 0.4218; 0.0663 0.4064 0.6753; 0.1820 0.4098 0.9257; 0.1401 0.6421 0.1290; 0.1053 0.6393 0.3738; 0.1355 0.6420 0.6230; 0.1150 0.6454 0.8757; 0.0682 0.9082 0.1776; 0.1842 0.9080 0.4247; 0.0701 0.9081 0.6705; 0.1795 0.9100 0.9334; 0.3858 0.1184 0.1289; 0.3672 0.1136 0.3770; 0.3836 0.1024 0.6270; 0.3584 0.1072 0.8773; 0.3123 0.3509 0.1873; 0.4366 0.3566 0.4357; 0.3157 0.3374 0.6810; 0.4304 0.3434 0.9291; 0.3805 0.6000 0.1191; 0.3408 0.6205 0.3558; 0.3990 0.6036 0.6068; 0.3695 0.6066 0.8622; 0.3255 0.8468 0.1655; 0.4297 0.8425 0.4262; 0.3190 0.8284 0.6850; 0.4357 0.8381 0.9134; 0.6343 0.1460 0.1251; 0.6169 0.1478 0.3744; 0.6332 0.1400 0.6255; 0.6041 0.1421 0.8768; 0.5662 0.4104 0.1724; 0.6808 0.4090 0.4353; 0.5667 0.4080 0.6781; 0.6832 0.4115 0.9271; 0.6333 0.6474 0.1231; 0.5972 0.6300 0.3800; 0.6318 0.6399 0.6253; 0.6095 0.6511 0.8684; 0.5658 0.9091 0.1824; 0.6822 0.9101 0.4279; 0.5629 0.8945 0.6778; 0.6824 0.9141 0.9332; 0.8928 0.0985 0.1068; 0.8680 0.1050 0.3678; 0.8845 0.1027 0.6187; 0.8470 0.1236 0.8596; 0.8166 0.3373 0.1801; 0.9323 0.3401 0.4253; 0.8191 0.3411 0.6739; 0.9317 0.3452 0.9275; 0.8855 0.6075 0.1280; 0.8583 0.6080 0.3781; 0.8852 0.6087 0.6279; 0.8630 0.6141 0.8783; 0.8153 0.8376 0.1845; 0.9327 0.8424 0.4308; 0.8142 0.8411 0.6836; 0.9359 0.8581 0.9354"}}, "notes_on_the_results": {"doubts": ["The cell that is listed as tetragonal is so only on average. It has distorted with the cell's own period, and only 61% of the Hf and Zr that could have eight bonds keep them. An undistorted tetragonal phase would lie higher.", "In LDA, the Pbcn phase relaxed to a structure nearer to the tetragonal phase. It ended 0.34 Å rms from the pure tetragonal phase, with 0 atoms over 0.7 Å from its sites, and 12% of the way to the monoclinic phase."]}, "run_times": ["one phase's search with PET-MAD, and its r²SCAN+rVV10 relaxations in our DFT code, 10 runs (96 atoms): 166 to 753 s each on 8 vCPUs (AMD EPYC, Intel Xeon).", "tighter r²SCAN+rVV10 relaxations of the phases in our DFT code, 7 runs (96 atoms): 69 to 192 s each on 8 vCPUs (AMD EPYC 9755, Intel Xeon).", "one phase's r²SCAN+rVV10 relaxations in our DFT code as a clamped film, with starts and steps from PET-MAD, 6 runs (96 atoms): 170 to 770 s each on 8 vCPUs (AMD EPYC, AMD EPYC 9755, Intel Xeon).", "r²SCAN+rVV10 single points in our DFT code, with a search for lower electronic states and Bader charges (96 atoms): 1,925 s on 8 vCPUs (AMD EPYC 9755).", "the phases, bands and saddle relaxed again in r²SCAN, in our DFT code, with steps from PET-MAD (96 atoms): 4,246 s on 8 vCPUs (AMD EPYC 9755).", "tighter r²SCAN relaxations of the phases in our DFT code (96 atoms): 358 s on 8 vCPUs (AMD EPYC 9755).", "r²SCAN single points in our DFT code, with a search for lower electronic states (96 atoms): 1,317 s on 8 vCPUs (AMD EPYC 9755).", "the phases, bands and saddle relaxed again in PBEsol, in our DFT code, with steps from PET-MAD (96 atoms): 3,135 s on 8 vCPUs (AMD EPYC 9755).", "tighter PBEsol relaxations of the phases in our DFT code (96 atoms): 263 s on 8 vCPUs (AMD EPYC 9755).", "PBEsol single points in our DFT code, with a search for lower electronic states (96 atoms): 246 s on 8 vCPUs (AMD EPYC 9755).", "the phases, bands and saddle relaxed again in LDA, in our DFT code, with steps from PET-MAD (96 atoms): 2,201 s on 8 vCPUs (AMD EPYC 9755).", "tighter LDA relaxations of the phases in our DFT code (96 atoms): 190 s on 8 vCPUs (AMD EPYC 9755).", "LDA single points in our DFT code, with a search for lower electronic states (96 atoms): 219 s on 8 vCPUs (AMD EPYC 9755).", "HSE06 single points in our DFT code, with a search for lower electronic states, 2 runs (96 atoms): 83 to 137 s each on one H100.", "r²SCAN+rVV10 single points in our DFT code, with a search for lower electronic states (96 atoms): 249 s on 8 vCPUs (AMD EPYC 9755)."]}